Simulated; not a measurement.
{"formula": "AgSO3F", "space_group": "P2_1", "property": "point defect", "of": {"defect": "interstitial F"}, "method": {"name": "DD-RSH-CAM supercell at one k-point, with the atoms held where r²SCAN left them after a search in PBEsol, and corrected for its size", "program": "VASP 6.6.1, with our DFT code for the band gap and the permittivities, and pydefect 0.10.1 for the correction", "known_error": "This sort of defect wasn't checked systematically, but donors' levels deeper than 0.1 eV were 0.4 eV from measured ones on average, and anion vacancies' 0.2 eV."}, "notes": ["Charges from +1 to −1 were calculated, in a supercell of 72 atoms whose images lie 9.7 Å apart. There, at one mean-value k-point, away from Γ, VASP relaxed nine defect structures with PBEsol, and then, with r²SCAN, the best at each charge that the defect held. A relaxation stops, often at its first step in the second functional, once it is predicted to gain under 4 meV more in the first or 8 meV in the second, and that gain is counted. One that runs out of steps may have up to 50 meV left. The size correction (after Kumagai and Oba) uses a static permittivity of 5.6 to 6.3 by axis.", "Each charge's spin was chosen at a k-point that splits degenerate levels, and in PBEsol unless another came close there, so a higher one may be the true one. Only its likeliest places were calculated, so a lower one may have been missed. Only the nearest neighbours are listed, so longer bonds may be left out.", "In our tests on nine oxides of Zn, Cd or main-group metals, DD-RSH-CAM's gap was always wider than the measured one, by 0.7 eV on average. So this gap may be too wide, and levels may lie nearer one edge or both than is given.", "The remaining notes are on the crystal's structure and ground state.", "r²SCAN puts Cu's and Ag's filled d levels too high, so such a compound's gap is typically 0.8 to 1.5 eV too narrow, and can close."], "caution": "Some of these results are doubtful; see the notes after them.", "values": {"host_band_gap_eV": 7.38, "stable_charges": [0, -1], "further_charges_may_be_stable": true, "transition_levels": [{"charges": "0/-1", "above_valence_band_eV": 2.89, "below_conduction_band_eV": 4.48}]}, "structure": {"cell": {"a": 5.402, "b": 8.205, "c": 7.57, "beta": 94.94}, "sites": [["Ag", "2a", 0.2074, 0, 0.1942], ["Ag", "2a", 0.2076, 0.5253, 0.2227], ["S", "2a", 0.2742, 0.2844, 0.6511], ["S", "2a", 0.3231, 0.7619, 0.8228], ["O", "2a", 0.0593, 0.2676, 0.7523], ["O", "2a", 0.2156, 0.6151, 0.8896], ["O", "2a", 0.2201, 0.9144, 0.8791], ["O", "2a", 0.2632, 0.4164, 0.5261], ["O", "2a", 0.4067, 0.2599, 0.1705], ["O", "2a", 0.488, 0.7646, 0.2457], ["F", "2a", 0.2396, 0.7582, 0.6177], ["F", "2a", 0.2587, 0.1233, 0.5315]], "relaxed_in": "r²SCAN", "starting_structure": "a calculated one from the Materials Project"}, "ground_state": {"method": "r²SCAN", "program": "our DFT code", "energy_above_hull_meV_per_atom": 0, "magnetic_order": "none"}, "notes_on_the_results": {"notes": ["VASP then ran DD-RSH-CAM on three of the defect's structures and on the perfect cell, with the atoms held. Those are the states that were stable in r²SCAN or might become so, and the hybrid hasn't tested any other charge. The valence-band top is the perfect cell's highest level, moved by r²SCAN's step from its k-point to the true top, and the gap of 7.4 eV is DD-RSH-CAM's by our DFT code. DD-RSH-CAM's share of exact exchange falls from 100% at short range to 38% at long range, which is the inverse of the crystal's electronic permittivity, and is half way between at 0.3 Å.", "As the Fermi level rises through the gap, the defect's charge goes from 0 to −1. (0/−1) lies 2.89 eV above the valence-band top and 4.48 eV below the conduction-band bottom. No positive state was found to be stable in the gap (but no starting structure put a second hole into the first one's distortion).", "Counting from the valence-band top, the study from r²SCAN's energies, in HSE06's gap of 4.4 eV, has (0/−1) at 2.14 eV. That puts (0/−1) 2.25 eV below HSE06's conduction-band bottom. That study's energy at a charge of 0 isn't plain r²SCAN's, whose self-interaction tends to spread a carrier. The trapped hole's energy is taken from its orbital, as calculated in the same structure without that carrier.", "At a charge of −1, it has 3 Ag at 2.20 to 2.38 Å and 2 O at 2.63 to 2.66 Å, and 2 O atoms have moved 0.7 to 1.0 Å away from it. At a charge of 0, with one unpaired electron and 66% of the atoms' spin on one Ag, it has 2 Ag at 2.04 to 2.26 Å, and one O atom has moved 1.0 Å away from it.", "At a charge of 0, DD-RSH-CAM leaves a force of 1.2 eV/Å, net of any in the perfect cell, on an atom, so that state might gain up to some tenths of an eV by relaxing. With self-interaction taken out, the study in r²SCAN traps a hole 2.14 eV from the valence-band top, at a charge of 0. Methods can differ by half an eV or more on such a carrier, even on one structure.", "At a charge of +1 at least one starting structure didn't settle, or rearranged the whole cell, and is left out."]}, "run_times": {"this_property": ["Our DFT code, r²SCAN DFPT permittivity and Born charges with their ground state (24 atoms, 36 k-points, further k-points of its own for the field's response): 67 s on 16 vCPUs (Intel Xeon).", "Our DFT code, RPA@r²SCAN dielectric matrix at one q-point with its ground state (24 atoms, 2 k-points, 1,395 empty bands, 150 eV screening cutoff): 27 s on 16 vCPUs (AMD EPYC).", "Our DFT code, DD-RSH-CAM single point (24 atoms, 36 k-points): 2.6 min on 16 vCPUs (Intel Xeon).", "Our DFT code, DD-RSH-CAM's screened stand-in single point with band energies (24 atoms, 36 k-points, bands at 1 k-point): 4.6 min on 16 vCPUs (Intel Xeon).", "Our DFT code, r²SCAN single point (24 atoms, 36 k-points): 24 s on 4 vCPUs (Intel Xeon 6975P-C).", "Our DFT code, HSE06 single point with band energies (24 atoms, 36 k-points, bands at 1 k-point): 2.5 min on 16 vCPUs (AMD EPYC).", "Our DFT code, r²SCAN single point with band energies (24 atoms, 60 k-points, bands at 4 k-points): 18 s on 4 vCPUs (AMD EPYC 9R45).", "Our DFT code, r²SCAN DFPT Γ-point phonons, permittivity and Born charges with their ground state (24 atoms, 36 k-points, further k-points of its own for the field's response): 7 s on one H100 GPU.", "pydefect, finite-size charge corrections, 20 runs: 2 to 5 s each on 4 vCPUs, summing to 56 s.", "Its runs, timed or not, include those on the perfect crystal, and the semilocal search for the defect's structures."]}}